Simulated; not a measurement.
{"subject": "Diffusion of one Ru adatom on one layer of pseudomorphic W on Ru(0001)", "series": ["Adatoms on one layer of pseudomorphic W on Ru(0001), in which the adatom changes", "Ru adatoms on Ru(0001), with a pseudomorphic cap beneath them, in which the cap changes"], "substrate": "The cell has Ru₄₈W₁₆ and one adatom, in 10.79 × 10.79 Å at 60°, and is 21.9 Å high. It was cut from the hcp crystal (a = 2.697 Å in r²SCAN+rVV10, and r²SCAN+rVV10's c/a of 1.577), with close-packed rows along x, and its lowest 32 atoms are held. The added element's arrangement is a chosen model, begun on the sites that continue the metal's own stacking, and wasn't compared with others, such as mixed, clustered or misfitted ones. The clean slab was relaxed in each semilocal method, also from one random shake, which found nothing lower by over 0.02 eV. No other reconstruction was tried, whatever the real face does.", "method": {"r²SCAN+rVV10": "Plane-wave PAW in the DFT code, with a cutoff of 450 eV (the middle of a smooth one), 3 × 3 k-points centred on Γ, Gaussian smearing of 0.15 eV extrapolated to zero, and a dipole correction. Sites and saddles were run without spin, unless a test of each found a lower magnetic state. Each site and saddle is converged to 0.03 eV/Å on DFT's own forces, and each saddle's DFT curvature along its path is negative or nearly zero, unless a doubt says otherwise. Forces had an SCF tolerance of 1e-6 eV an atom, which is looser than the default. Each energy had the default, and the program's search for lower electronic states.", "PBEsol": "Converged in the same way at its own lattice constant (-0.2%), with a cutoff of 420 eV. Its points began at r²SCAN+rVV10's, and it had no search of its own for other sites or paths.", "RPBE": "Converged in the same way at its own lattice constant (+1.4%), with a cutoff of 420 eV. Its points began at r²SCAN+rVV10's, and it had no search of its own for other sites or paths.", "search": "The learned potential PET-MAD-S v1.6.0, corrected to this case's 14 r²SCAN+rVV10 points, proposed the structures. From 6 unlike places it found 1 site and traced 1 path between sites, and 1 exchange with one surface atom, of which DFT followed the lowest if it came within about 0.6 eV of the hops. Every energy here is DFT's, but which sites a saddle joins, and the stability of each point in other directions, rest on that corrected potential. An exchange that DFT didn't follow can still end far below the adatom's lowest site.", "left_out": "The energies have no zero-point or thermal part, and no spin–orbit coupling. The cell is neutral, and the surface has no defects but those named."}, "known_errors": ["No measurement on a strained, capped, alloyed or partly covered metal was compared. Against 87 measured barriers on flat faces, mostly of metals, r²SCAN+rVV10's median error is 26% (0.08 eV), more often too high than too low, which misses our mark of 20%. Between cases that share an adatom or a substrate and differ by over 0.1 eV, it has the right order in 169 of 186 pairs, with a mean error of 47% of the mean difference. The measurements have errors too, and those of different laboratories sometimes differ severalfold. On the 67 that all three have, the median errors are 25% in r²SCAN+rVV10, 26% in PBEsol and 19% in RPBE.", "Against 26 measured adsorption energies of metal atoms, nearly all on metals, r²SCAN+rVV10's median error is 26% (0.53 eV; always guessing the measured median gives 15%), and it binds too strongly in 21. That misses our mark of 10%.", "A harder search from other starts, begun on another potential, was made for 24 random cases of this sort. It changed none of 31 barriers by over 0.03 eV, and 2 more had a value in only one of the searches. Rearranged structures are only met by chance, and it met one over 0.1 eV below the usual search's lowest in 1 of those cases. In one its lowest site was 1.6 eV (20%) higher.", "In 15 random cases on flat metals, two more layers with a finer k-mesh and more vacuum changed barriers by a mean of 0.01 eV (2% of their mean size) and at most 0.03 eV, and adsorption energies by a mean of 0.04 eV (1% or less of their mean size) and at most 0.14 eV. In 1 case the larger cell gave no barrier. In one more the two cells' lowest sites were unlike structures, 2.8 eV apart.", "In 11 random cases on flat metals, a wider cell changed barriers by a mean of 0.01 eV (3% of their mean size) and at most 0.07 eV, and adsorption energies by a mean of 0.04 eV (1% of their mean size) and at most 0.11 eV. In one more the two cells' lowest sites were unlike structures, 1.1 eV apart."], "meanings": "An adsorption energy is from the clean slab and the free atom, and is negative where the atom binds. A barrier for hopping is the highest saddle on the lowest route that was found from the adatom's lowest site to a copy of it, less that site's energy. A structure counts as rearranged, and not as a site, if an atom of the slab has left its place, or if the adatom lies over 2 Å below where it would touch the slab from above (by covalent radii).", "energies_eV": {"barrier for hopping, in the easiest direction": {"r²SCAN+rVV10": 0.389, "PBEsol": 0.41, "RPBE": 0.384}, "adsorption energy": {"r²SCAN+rVV10": -6.576, "PBEsol": -7.518, "RPBE": -6.075}}, "agreement_between_methods": ["The barrier for hopping spans 0.026 eV among these 3 methods, or 7% of their mean size.", "The adsorption energy spans 1.443 eV among these 3 methods, or 21% of their mean size.", "They agree on the sign of each energy that more than one of them gives."], "rates_per_second": {"about": "At 25, 100, 250 and 400 °C, for crossing one copy of that saddle from the site that its barrier counts from, by transition-state theory with no tunnelling or recrossing. Every method takes r²SCAN+rVV10's prefactors, which treat the adatom alone, on a held slab, as a quantum harmonic oscillator. The prefactors haven't been checked against measurements, and an error of 0.1 eV in a barrier changes a rate 49-fold at 25 °C and 5.6-fold at 400 °C.", "hopping, in the easiest direction": {"prefactor": "3.2e12, 3.2e12, 3.2e12, 3.2e12 (from vibrations of 3.2, 3.2 and 7.5 THz at the site, and 3.4 and 7.2 THz across the saddle)", "r²SCAN+rVV10": "8.5e5, 1.8e7, 5.6e8, 3.9e9", "PBEsol": "3.7e5, 9.2e6, 3.5e8, 2.7e9", "RPBE": "1.0e6, 2.1e7, 6.3e8, 4.2e9", "fastest_over_slowest": "2.8, 2.2, 1.8, 1.6"}}, "routes_in_r²SCAN+rVV10": {"barrier for hopping, in the easiest direction": "Routes of this height span the whole plane. On the corrected potential one of them has 1 move, of 2.7 Å, and advances by (2.7, 0.0) Å."}, "sites_and_saddles_in_r²SCAN+rVV10": {"lowest site": {"place": "an hcp hollow (above an atom of the second layer)", "nearest_neighbours_A": "3 W at 2.42", "height_over_the_clean_slab's_outermost_atom_A": 1.84, "most_displaced_atom_of_the_slab": "W, by 0.07 Å", "adatom's_Bader_charge_e": -0.53, "adatom's_Hirshfeld_moment_muB": 0.0, "change_in_the_work_function_eV": -0.53, "atoms_around_the_adatom_A": "Ru 0.00 0.00 0.00; W 1.39 -0.81 -1.81; W 0.00 1.61 -1.81; W -1.40 -0.81 -1.81; W 2.67 1.54 -1.82; W -0.01 -3.08 -1.82; W -2.68 1.54 -1.82; Ru 0.00 0.00 -4.03"}, "saddle of the hop": {"energy_over_the_lowest_site_eV": 0.389, "place": "0.3 Å from an fcc hollow (above no atom of the second layer)", "nearest_neighbours_A": "1 W at 2.37, 1 W at 2.47, 1 W at 2.48", "height_over_the_clean_slab's_outermost_atom_A": 1.84, "most_displaced_atom_of_the_slab": "W, by 0.20 Å", "adatom's_Bader_charge_e": -0.55, "adatom's_Hirshfeld_moment_muB": 0.0, "change_in_the_work_function_eV": -0.51, "adatom's_rough_share_of_the_motion_along_the_path": 0.7, "atoms_around_the_adatom_A": "Ru 0.00 0.00 0.00; W 0.00 -1.43 -1.89; W 1.33 1.11 -1.77; W -1.33 1.11 -1.77; W 2.68 -1.21 -1.79; W -2.68 -1.21 -1.79; W 0.00 3.45 -1.86"}}, "clean_surface": {"work_function_eV": {"r²SCAN+rVV10": 5.53, "PBEsol": 5.45, "RPBE": 5.14}, "top_layer's_d_band_centre_from_the_Fermi_level_eV": {"r²SCAN+rVV10": {"W": 0.2}}}, "free_atom": {"moment_muB": {"r²SCAN+rVV10": 4.0, "PBEsol": 4.0, "RPBE": 4.0}}, "run_times": ["r²SCAN+rVV10 relaxation of a bulk metal in the DFT code (2 atoms): 12 s on 8 vCPUs (AMD EPYC).", "r²SCAN+rVV10 relaxation of a clean slab (64 atoms): 346 s on 16 vCPUs (AMD EPYC).", "search for sites and paths on the learned potential PET-MAD-S v1.6.0 (65 atoms): 167 s on 8 vCPUs (AMD EPYC).", "r²SCAN+rVV10 single points that steer the search in the DFT code, 3 runs (65 atoms): 96 to 182 s each on 16 vCPUs (AMD EPYC).", "search for sites and paths on the learned potential PET-MAD-S v1.6.0, corrected to the DFT points so far, 3 runs (65 atoms): 75 to 740 s each on 8 vCPUs (AMD EPYC, Intel Xeon).", "r²SCAN+rVV10 points that settle a minimum, and its search for lower states, in the DFT code (65 atoms): 455 s on 16 vCPUs (AMD EPYC).", "r²SCAN+rVV10 points that settle a saddle, and its search for lower states, in the DFT code (65 atoms): 447 s on 16 vCPUs (AMD EPYC).", "r²SCAN+rVV10 single point of a clean slab, with the search for lower states, in the DFT code (64 atoms): 337 s on 16 vCPUs (AMD EPYC).", "r²SCAN+rVV10 states of a free atom in the DFT code (1 atoms): 40 s on 8 vCPUs (AMD EPYC).", "r²SCAN+rVV10 single points for the adatom's vibrations in the DFT code, 2 runs (65 atoms): 184 to 190 s each on 16 vCPUs (AMD EPYC).", "PBEsol relaxation of a bulk metal in the DFT code (2 atoms): 8 s on 8 vCPUs (AMD EPYC).", "PBEsol relaxation of a clean slab, 2 runs (64 atoms): 23 to 179 s each on 16 vCPUs (AMD EPYC).", "PBEsol single point of a clean slab, with the search for lower states, in the DFT code (64 atoms): 173 s on 16 vCPUs (AMD EPYC).", "PBEsol states of a free atom in the DFT code (1 atoms): 14 s on 8 vCPUs (AMD EPYC).", "PBEsol points that settle a minimum, and its search for lower states, in the DFT code (65 atoms): 180 s on 16 vCPUs (AMD EPYC).", "PBEsol points that settle a saddle, and its search for lower states, in the DFT code (65 atoms): 246 s on 16 vCPUs (AMD EPYC).", "RPBE relaxation of a bulk metal in the DFT code (2 atoms): 8 s on 8 vCPUs (AMD EPYC).", "RPBE relaxation of a clean slab, 2 runs (64 atoms): 21 to 195 s each on 16 vCPUs (AMD EPYC).", "RPBE single point of a clean slab, with the search for lower states, in the DFT code (64 atoms): 189 s on 16 vCPUs (AMD EPYC).", "RPBE states of a free atom in the DFT code (1 atoms): 16 s on 8 vCPUs (AMD EPYC).", "RPBE points that settle a minimum, and its search for lower states, in the DFT code (65 atoms): 229 s on 16 vCPUs (AMD EPYC).", "RPBE points that settle a saddle, and its search for lower states, in the DFT code (65 atoms): 254 s on 16 vCPUs (AMD EPYC)."]}